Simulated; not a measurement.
{"formula": "Tl3AcPu2Se6", "space_group": "C2/m", "property": "relaxed structure and formation energy", "method": {"name": "r²SCAN+rVV10", "program": "dft", "known_error": "On compounds of Pa to Cm in our tests, with or without rVV10, it missed over 50 measured formation enthalpies by 0.07 to 0.08 eV per atom and 147 volumes by 2.2% on average."}, "notes": ["A learned potential took the relaxation's first steps, and DFT finished it. No distortion of lower symmetry was looked for, except any that an order of spins or orbitals brings, so the crystal may be unstable against one.", "The values with spin–orbit coupling rest on a further run, with no atom moved and the spins started along c. All the others leave it out. With Pa to Cm we haven't tested the coupling's effect on the formation energy against measurement, and it can differ much between functionals and between programs.", "The hull is built from a list of measured and predicted phases of these elements, in the same method. Most of those were relaxed by a learned potential and then loosely by DFT, which in a few left the potential's cell as it was.", "In our tests the cohesive energies of Th to Cm missed by up to 1 eV per atom.", "Without spin–orbit coupling, which lowers free atoms of Tl, Pb, Bi and Po, the cohesive energy is too high.", "The density takes Pu's mass number as 244.", "A label such as Tl1 counts that element's sites, in the structure's order.", "The formation energy is relative to hcp Tl, fcc Ac, distorted δ-Pu (not its usual form, antiferromagnetic in r²SCAN+rVV10, unlike the real metal) and trigonal Se.", "Our list of phases has no other structure of this formula, so none was compared.", "A partly filled 5f shell has several states in r²SCAN, and a calculation can end in one that is up to 0.1 eV per atom above the lowest, with another gap and another ranking of the magnetic orders.", "The moments on plutonium are the spins alone, without the orbital moment, which opposes the spin and is usually as large or larger. The real moments on plutonium, and their order, may be quite different, or they may vanish. With five 5f electrons plutonium's real moment is about 1 μB at most, and with six it is zero, so a larger spin here doesn't mean a larger real moment.", "Actinium and plutonium have no stable isotopes, so this crystal is radioactive.", "With spin–orbit coupling a gap in r²SCAN+rVV10 is usually too narrow, so it needn't be nearer the real one than the gap without.", "r²SCAN+rVV10 can choose the wrong magnetic order, or give one to a crystal that really has none."], "caution": "Some of these results are doubtful; see the notes after them.", "structure": {"cell": {"a": 7.578, "b": 13.013, "c": 7.992, "beta": 108.27}, "sites": [["Tl", "2a", 0, 0, 0], ["Tl", "4g", 0, 0.3361, 0], ["Ac", "2d", 0, 0.5, 0.5], ["Pu", "4h", 0, 0.167, 0.5], ["Se", "4i", 0.2214, 0, 0.7096], ["Se", "8j", 0.2455, 0.3255, 0.7145]], "relaxed_in": "r²SCAN+rVV10", "before_relaxation": {"source": "a calculated one from the Alexandria database", "space_group": "C2/m", "cell": {"a": 7.554, "b": 13.063, "c": 8.099, "beta": 108.06}, "sites": [["Tl", "2a", 0, 0, 0], ["Tl", "4g", 0, 0.3349, 0], ["Ac", "2d", 0, 0.5, 0.5], ["Pu", "4h", 0, 0.1669, 0.5], ["Se", "4i", 0.2168, 0, 0.7062], ["Se", "8j", 0.246, 0.3242, 0.71]]}}, "values": {"formation_energy_eV_per_atom": -1.471, "energy_above_hull_meV_per_atom": 15, "cohesive_energy_eV_per_atom": 4.35, "band_gap_eV": 0.85, "gap_is_direct": true, "least_direct_gap_eV": 0.85, "density_g_per_cm3": 8.0, "volume_Å3_per_atom": 31.19, "magnetic_order": "antiferromagnetic", "kind_of_order_is_decided_in_this_method": true, "net_moment_μB_per_formula_unit": 0.0, "formation_energy_with_spin_orbit_eV_per_atom": -1.418, "band_gap_with_spin_orbit_eV": 0.7, "dimensions_of_bonding": 3, "is_polar": false, "nearest_neighbours_Å": {"Pu–Se": 2.93, "Ac–Se": 3.08, "Tl–Se": 3.25}, "neighbours": {"Tl1": "6 Se (2 at 3.26 and 4 at 3.36 Å) [TlSe₆ octahedron, angles 80 to 100°]", "Tl2": "6 Se (2 at 3.25, 2 at 3.36 and 2 at 3.37 Å) [TlSe₆ octahedron, angles 80 to 101°]", "Ac": "6 Se (2 at 3.08 and 4 at 3.09 Å) [AcSe₆ octahedron, angles 85 to 95°]", "Pu": "6 Se (2 at 2.93, 2 at 2.94 and 2 at 2.96 Å) [PuSe₆ octahedron, angles 84 to 93°]", "Se1": "2 Pu at 2.93 Å, 1 Ac at 3.08 Å and 3 Tl (1 at 3.26 and 2 at 3.36 Å)", "Se2": "2 Pu at 2.94 and 2.96 Å, 1 Ac at 3.09 Å and 3 Tl (1 at 3.25, 1 at 3.36 and 1 at 3.37 Å)"}, "lowest_mixture_of_other_formulas": [{"formula": "TlPuSe2", "space_group": "R-3m", "share_of_atoms": 0.667, "formation_energy_eV_per_atom": -1.394, "structure_is_from": "Alexandria"}, {"formula": "TlAc5Se8", "space_group": "I-4", "share_of_atoms": 0.233, "formation_energy_eV_per_atom": -2.203, "structure_is_by_analogy": true}, {"formula": "Tl2Se", "space_group": "P3", "share_of_atoms": 0.1, "formation_energy_eV_per_atom": -0.424, "structure_is_by_analogy": true}], "energy_above_that_mixture_meV_per_atom": 15}, "notes_on_the_results": {"notes": ["Through its 6 Se, each Tl shares edges with 6 Tl, 2 Ac and 4 Pu, and corners with 2 Ac and 4 Pu. Through its 6 Se, Ac shares edges with 6 Tl and 6 Pu, and corners with 6 Tl. Through its 6 Se, Pu shares edges with 6 Tl, 3 Ac and 3 Pu, and corners with 6 Tl.", "Its gap is called direct or indirect in the zone of the magnetic cell, which is twice as large as the crystal's primitive cell and folds its bands. r²SCAN puts the filled 5f levels of plutonium too high and the empty ones too low, so the real gap may be much wider than r²SCAN's.", "Spin–orbit coupling changes the gap by at most a third, and on average narrows the direct gaps by under a third of the least one, so the bands are taken not to be inverted by it. Its band edges weren't searched for again with spin–orbit coupling, so its gap with that may be too wide."]}, "run_times": {"relaxation_and_ground_state": ["The learned potential PET-OMat, first guess at the structure, which DFT may not use (12 atoms): 10 s on 4 vCPUs (Intel Xeon).", "r²SCAN+rVV10 single point (12 atoms, 3×3×3 k-mesh, spin-polarised): 2.8 min on 4 vCPUs (Intel Xeon).", "r²SCAN+rVV10 single point, 14 runs (spin-polarised): from 41 s (12 atoms, 60 k-points, light settings) to 3.0 min (24 atoms, 32 k-points, light settings) on 16 vCPUs, summing to 23 min.", "r²SCAN+rVV10 relaxation, 6 runs (spin-polarised): from 1.8 min (12 atoms, 96 k-points, 2 steps) to 34 min (24 atoms, 32 k-points, 10 steps) on 16 vCPUs (Intel Xeon), summing to 74 min.", "r²SCAN+rVV10 single point with band energies, 3 runs (24 atoms, spin-polarised): from 3.2 min (24 k-points, bands at 8 k-points) to 7.9 min (72 k-points, bands at 67 k-points) on 16 vCPUs (Intel Xeon), summing to 16 min.", "r²SCAN+rVV10+SOC single point with band energies (24 atoms, 24 k-points, bands at 8 k-points): 25 min on 16 vCPUs (Intel Xeon).", "Together these used 37 vCPU-hours."]}}